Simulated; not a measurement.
{"step": "CHCHO* → C2H2* + O*", "face": "Ru(10-15)", "about": "Part of a network of reactions for the thermal atomic layer deposition of Ru on itself. The slab was cut from the crystal at rev-vdW-DF2's lattice (a = 2.711, c = 4.276 Å), and is 7.2 Å thick, with its lowest 50% of atoms held. It has narrow (0001) terraces, between steps of both close-packed sorts. In rev-vdW-DF2's tests of this slab with Cl, CO and an adatom, a finer k-mesh than the energies' moved an energy of adsorption by up to 0.01 eV (0.6%), a wider cell (where the site was the same) by 0.01 eV (0.6%), and more held layers by 0.13 eV (7.0%), where the percentages are of those energies' mean size.", "method": "Plane-wave PAW DFT in our DFT code. rev-vdW-DF2 made the structures and vibrations, from starts that learned potentials proposed, and r²SCAN+rVV10, optB88-vdW and RPBE are single points on those structures. optB88-vdW is close kin to rev-vdW-DF2, so their agreement shows little, and RPBE has no dispersion, so it binds large fragments too weakly. A star marks what is adsorbed. Each fragment is alone in its cell on a clean face, where a film that grows is crowded and rough. Energies are electronic, with no zero-point energy unless they say so. The slab is Ru80, with its lowest 40 atoms held, in a cell of 1.35 nm² by 22.5 Å, with a dipole correction. Its k-mesh is 2×2 shifted for structures and 3×3 for energies, which are extrapolated from a Gaussian smearing of 0.2 eV. Each energy had a search for lower electronic states. rev-vdW-DF2's also tested for a magnet, and the other methods have spin only where it found one. Wavenumbers are with the slab held still, so by the reduced mass the stretch of a bond to one of its atoms is too low, by up to about half where that atom is much the lighter. Reactants and products are each at their lowest found, and apart, from runs that aren't among those timed here. Atoms count as bonded within 1.22 times the sum of their covalent radii plus 0.1 Å, and hollows of different stacking aren't told apart.", "search": "The learned potential PET-MAD began 18 scans and 40 guesses with the bonds half made, and refined the lowest, which it also tried at 24 other places. Another learned potential climbed from 32 copies of the lowest tops. DFT tried 3 of the lowest paths, and a lower one may exist. Moves between sites and conformers are taken to be faster than the step. One calculator jumped between all these structures, which is the likely cause of any warning on its trajectory's energy.", "known_errors": ["Against 15 barriers of small molecules on Ru, Rh, Ir and NiAl, derived from measurements (three are those of functionals that match molecular beams, one of them RPBE), the mean absolute error was 0.41 eV (46% of the mean size) in rev-vdW-DF2, 0.50 (55%) in r²SCAN+rVV10, 0.35 (39%) in optB88-vdW and 0.16 (18%) in RPBE. On average rev-vdW-DF2 put the 7 from the gas 0.56 eV (77%) too low, the 5 splittings on the surface 0.29 eV (31%) too low and the 3 recombinations 0.28 eV (22%) too high. In rev-vdW-DF2, 29 differences between them of over 0.2 eV (0.87 on average) were 58% off, and 86% had the right sign. So rev-vdW-DF2 missed our pass mark (0.2 eV and 25%, with differences under 50% off and 85% right in sign). RPBE met it. Trends between faces are barely tested. No measured case had a halogen, a precursor or a large ligand, or was on Mo or a silicide.", "A random 162 steps were searched again on PET-MAD alone, about three times as hard and from another seed. In rev-vdW-DF2 its top was over 0.1 eV lower (about 14% of a typical barrier) in 24, and that much higher in 11. Only 10 of the lower ones were converged saddles that lead to the products, and those were at most 0.5 eV lower.", "As a test of the program alone, VASP made r²SCAN+rVV10 single points on the same structures for 1099 steps of smaller fragments without spin. Its barriers differed from our DFT code's by a mean 0.004 eV (0.6% of their mean size), and by at most 0.03."], "outcome": "The top is a saddle that was converged on DFT's forces, with a negative curvature along its mode. DFT relaxations from its two sides gave the structures before and after it. Those could stop at 0.05 eV/Å, so either may be a shelf and no true minimum.", "top_above_the_reactants_eV": {"rev-vdW-DF2": 0.6, "r²SCAN+rVV10": 0.71, "optB88-vdW": 0.62, "RPBE": 0.63, "range": "0.11 eV, 17% of their mean size (0.11 eV without RPBE)"}, "reaction_energy_eV": {"rev-vdW-DF2": -1.1, "r²SCAN+rVV10": -1.17, "optB88-vdW": -0.99, "RPBE": -1.11, "range": "0.18 eV, 16% of their mean size (0.18 eV without RPBE)", "signs": "agree"}, "rates": {"about": "By transition-state theory, at kT/h over the highest in free energy of the top and the two sides, with no tunnelling, diffusion or count of equivalent paths. Where two fragments meet, a constant is per site, and is to be multiplied by both coverages. The adsorbate's atoms vibrate harmonically on a rigid slab, with imaginary modes and those under 50 cm⁻¹ raised to that, which understates the entropy of what is loosely bound.", "°C": [200, 300, 400], "forward": {"rev-vdW-DF2_zero_point_change_to_the_top_eV": -0.07, "rev-vdW-DF2_prefactor_over_the_top_at_300_°C_per_s": "5.1e+12", "log10_rate_constant_per_s": {"rev-vdW-DF2": [6.9, 8.0, 8.7], "r²SCAN+rVV10": [5.8, 7.0, 7.9], "optB88-vdW": [6.7, 7.8, 8.6], "RPBE": [6.6, 7.7, 8.5], "range": [1.1, 1.0, 0.8], "range_without_RPBE": [1.1, 1.0, 0.8]}}, "backward": {"rev-vdW-DF2_zero_point_change_to_the_top_eV": 0.06, "rev-vdW-DF2_prefactor_over_the_top_at_300_°C_per_s": "4.9e+12", "log10_rate_constant_per_s": {"rev-vdW-DF2": [-6.1, -2.8, -0.5], "r²SCAN+rVV10": [-8.0, -4.4, -1.8], "optB88-vdW": [-5.2, -2.1, 0.1], "RPBE": [-6.6, -3.2, -0.8], "range": [2.8, 2.3, 1.9], "range_without_RPBE": [2.8, 2.3, 1.9]}}}, "in_rev-vdW-DF2": {"apart": {"CHCHO*": "C to 2 Ru; C to 1 Ru; O to 2 Ru", "C2H2*": "C to 2 Ru; C to 3 Ru; H to 1 Ru", "O*": "O to 2 Ru"}, "along_the_path": {"before": {"eV_against_the_top_on_the_structures_mesh": -0.28, "parting_C3–O5_Å": 1.42, "bonded": "C to 2 Ru; C to 1 Ru; O to 2 Ru"}, "top": {"eV_against_the_top_on_the_structures_mesh": 0.0, "parting_C3–O5_Å": 1.82, "bonded": "C to 2 Ru; C to 1 Ru; O to 2 Ru"}, "after": {"eV_against_the_top_on_the_structures_mesh": -0.87, "parting_C3–O5_Å": 3.06, "bonded": "C to 2 Ru (×2); O to 2 Ru"}}, "at_the_top": {"bonds_to_the_slab_Å": {"C1–Ru(s)": [2.08, 2.1], "C3–Ru(s)": [2.12], "O5–Ru(s)": [1.94, 2.06]}, "own_bonds_Å": {"C1–H2": 1.1, "C1–C3": 1.43, "C3–H4": 1.1}, "bader_charge_e": -1.09, "bader_charges_e": {"C1": -0.34, "H2": 0.05, "C3": -0.06, "H4": 0.07, "O5": -0.81}, "work_function_eV": {"clean": 4.87, "with_it": 4.86}, "d_band_centre_of_the_bonded_atoms_when_clean_eV": -1.45, "largest_move_of_a_slab_atom_Å": 0.16, "wavenumbers_cm-1": "480i 181 246 301 396 483 513 565 743 939 1029 1106 1120 2967 3011", "structure_Å": "C1 0.00 0.00 0.48; H2 -0.17 0.65 1.35; C3 0.70 -1.24 0.62; H4 0.55 -1.90 1.48; O5 2.34 -0.66 1.15; Ru(s) 0.63 0.69 -1.40; Ru(s) -1.46 -0.90 -0.70; Ru(s) 0.95 -2.04 -1.33; Ru(s) 2.96 0.88 -0.08; Ru(s) 3.29 -1.79 -0.11"}}, "run_times": ["a search for a fragment's poses with the learned potential PET-MAD (85 atoms): 492 s on 16 vCPUs (AMD EPYC).", "a search for a step's saddles with the learned potential PET-MAD (85 atoms): 694 s on 16 vCPUs (AMD EPYC).", "rev-vdW-DF2 search for a saddle and its ends in our DFT code, with the learned potential PET-MAD choosing the steps (85 atoms): 1,058 s on 16 vCPUs (AMD EPYC).", "rev-vdW-DF2 relaxation of a slab in our DFT code (80 atoms): 45 s on 16 vCPUs (AMD EPYC).", "rev-vdW-DF2 single point on a slab in our DFT code, with a search for lower electronic states, 3 runs (80 to 85 atoms): 29 to 424 s each on 16 vCPUs (AMD EPYC).", "r²SCAN+rVV10 single point on a slab in our DFT code, with a search for lower electronic states, 2 runs (80 to 85 atoms): 156 to 292 s each on 16 vCPUs (AMD EPYC, Intel Xeon).", "optB88-vdW single point on a slab in our DFT code, with a search for lower electronic states, 2 runs (80 to 85 atoms): 54 to 103 s each on 16 vCPUs (AMD EPYC, Intel Xeon).", "RPBE single point on a slab in our DFT code, with a search for lower electronic states, 2 runs (80 to 85 atoms): 37 to 71 s each on 16 vCPUs (AMD EPYC, Intel Xeon).", "searches for saddles and their ends with a learned potential, and not DFT (85 atoms): 14 s on one shared H100.", "rev-vdW-DF2 force constants of an adsorbate by finite differences in our DFT code (85 atoms): 919 s on 16 vCPUs (Intel Xeon)."]}